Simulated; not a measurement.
{"formula": "Cs3NpF6", "space_group": "C2/m", "property": "Mössbauer parameters", "of": {"nucleus": "237Np"}, "method": {"name": "r²SCAN", "program": "dft", "known_error": "In our tests its isomer shifts missed 6 measured ones by 6 mm/s on average, of a range of 92."}, "notes": ["The parameters are for atoms at rest. They are calculated with harder PAW data than usual. Velocities are for the γ ray of 59.54 keV. They are calculated without the U, on the structure and in the magnetic order that r²SCAN+U gave. The coupling is eQVzz, for the ground level's tabulated quadrupole moment Q of +3886 mb (Stone, IAEA, INDC(NDS)-0833, 2021).", "The isomer shift is against NpAl₂, from the density at the nucleus by a straight line that is fitted to the measured shifts of 6 sites. So few sites, of which only one is in a metal, make the known error itself unsure. The one of Np(VI) was missed by 16 mm/s when it was left out of the fit. We haven't compared this nucleus's calculated couplings with measured ones.", "Spin–orbit coupling is left out, which can move the gradients at and beside Np. In our tests it moved some heavy elements' by next to nothing, and Bi's in Bi₂Se₃ by over half.", "The gradients are those of the magnetic state, whose order, uneven filling of the orbitals or slight distortion can give a site a gradient or an asymmetry that the structure's symmetry forbids.", "The remaining notes are on the crystal's structure and ground state.", "The ground state's moments on neptunium are the spins alone, without the orbital moments that spin–orbit coupling brings. The real moments on neptunium, and their order, may be quite different, or they may vanish.", "With spin–orbit coupling a gap in r²SCAN+U is usually too narrow, so it needn't be nearer the real one than the gap without.", "r²SCAN+U can choose the wrong magnetic order, or give one to a crystal that really has none."], "caution": "The crystal's structure or ground state is in some doubt; see the notes after the results.", "structure": {"cell": {"a": 12.201, "b": 7.009, "c": 7.187, "beta": 124.23}, "sites": [["Cs", "2a", 0, 0, 0], ["Cs", "4i", 0.2476, 0, 0.7274], ["Np", "2d", 0, 0.5, 0.5], ["F", "4i", 0.2871, 0, 0.1751], ["F", "8j", 0.0708, 0.2734, 0.3551]], "relaxed_in": "r²SCAN+U (U = 1 eV on Np)", "starting_structure": "a calculated one from the Alexandria database"}, "values": {"sites": {"Np": {"isomer_shift_mm_per_s": 34, "quadrupole_coupling_mm_per_s": null}}}, "ground_state": {"method": "r²SCAN+U", "program": "dft", "energy_above_hull_meV_per_atom": 16, "magnetic_order": "ferromagnetic", "kind_of_order_is_decided_in_this_method": false}, "notes_on_the_results": {"notes": ["At Np the calculation gives a quadrupole coupling eQVzz of −47.52 mm/s, from Vzz = −24.3 along a and η = 0.28, with Vzz in 10²¹ V/m².", "No quadrupole coupling is given as a value, since the f shell may be partly filled, and this calculation can't be relied on for which of its orbitals are filled.", "No hyperfine field is given, since at Np it usually comes mostly from the 5f electrons' orbital moment, which needs spin–orbit coupling.", "The remaining notes are on the crystal's structure and ground state.", "The magnetic order is undecided, since the lowest states are too close to rank with confidence. The spins lie 7.0 Å or more apart and hardly couple, so they would be paramagnetic at all but the lowest temperatures.", "The gap depends on the order: in r²SCAN+U and on the same k-points, another state, with opposed spins and no net moment, has a gap that is 0.05 eV wider.", "The electrons with a U may settle in several states, and this is the lowest that a search found in this cell."]}, "run_times": {"this_property": ["r²SCAN single point (10 atoms, 48 k-points, spin-polarised): 45 s on 4 vCPUs (Intel Xeon).", "r²SCAN single point (10 atoms, 162 k-points, spin-polarised): 28 s on 16 vCPUs (Intel Xeon).", "r²SCAN single point with electric field gradients (10 atoms, 162 k-points, spin-polarised, 800 eV cutoff): 99 s on 16 vCPUs (Intel Xeon).", "Together these used 37 vCPU-minutes."]}}